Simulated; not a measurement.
{"material": "amorphous SiO₂/largely crystalline HfO₂ with an oxide layer of 75% Ca and 25% P", "family": "dipole layers between amorphous silica and largely crystalline hafnia", "design": {"dopant": "P", "codopant": "Ca", "share": 75}, "added_cations_1e14_per_cm2": {"Ca": 5.44, "P": 1.81}, "method": "Learned potentials made this structure. NEP89 quenched the two films, and PET-MAD relaxed them, and then, with every mass set to 25 u, melted the middle of the stack at 5000 K, held it at 3200 K for 4.5 ps, cooled it to 1400 K in 9 ps and then to 100 K, and relaxed it. r²SCAN at 500 eV (PAW, Γ point, dipole correction) then relaxed it for up to 12 steps, towards 0.12 eV/Å. Atoms tagged 0 stayed where the potentials put them, and those tagged 2 moved as one body. The undoped stacks' and crystalline oxides' values were calculated beforehand in the DFT code, with the same PAW files. A threshold shift is the vacuum step of a blank, which is the same stack with a layer of HfO₂, less this stack's. In trials with P alone, no chain of bonds joined the silica to the hafnia in 3 of 16 cells. The shift of such a cell is that of two separate faces with the oxide between them, and not of a bonded gate stack.", "check_against_measurements": "This method missed its check: for six elements, differences between mean shifts were 0.32 V off, where 0.25 was allowed and predicting no change gives 0.44. That supports a large change's direction, and not its size. The other quantities are unchecked. No measured shift was compared for Ca. No measured shift was compared for P.", "limits": "There is no silicon channel, gate metal or fixed charge, and the layer was put at the interface by hand. The potentials have no explicit long-range electrostatics. PET-MAD's energies favour large dipoles more than r²SCAN's do, so it probably exaggerates differences between layers. The slab's free faces can set its gap. The melt's height is fixed by an assumed volume for each oxide, which the added thickness mostly repeats.", "note": "This is one small glass. Its step scatters from glass to glass by 0.6 to 1.2 V, depending on the layer, so only the mean of many is a prediction. A state's shares are as the DFT code divides it among the atoms, and another division would give other shares.", "zero_of_the_shifts": "The blank only adds HfO₂ to HfO₂, which should shift nothing, yet its vacuum step lies 0.26 ± 0.05 V from that of the stack with no layer, for an unknown cause. So the zero of these shifts is unsure by about that much, and those from the blank were mostly more negative than the measured ones.", "threshold_shift_of_all_cells_V": {"mean": -0.69, "standard_error": 0.088, "cells": 128, "mean_from_the_stack_with_no_layer": -0.425}, "r2SCAN": {"vacuum_step_hafnia_less_silica_eV": 0.313, "slab_gap_eV": 3.886, "highest_filled_state_shares": {"Si": 0.0, "O": 0.95, "Hf": 0.05, "Ca": 0.0, "P": 0.0}, "lowest_empty_state_shares": {"Si": 0.21, "O": 0.69, "Hf": 0.0, "Ca": 0.09, "P": 0.0}, "threshold_shift_V": -1.786, "largest_force_left_eV_per_angstrom": 0.052, "dopants": {"Ca": {"effective_coordination_number": 4.76, "oxygen_bond_angstrom": 2.311, "share_of_its_oxygens_on_Si": 0.27, "share_of_its_oxygens_on_Hf": 0.59}, "P": {"effective_coordination_number": 3.97, "oxygen_bond_angstrom": 1.539, "share_of_its_oxygens_on_Si": 0.12, "share_of_its_oxygens_on_Hf": 0.25}}, "Si_O_Si_bridges": 44, "oxygens_on_one_Si": 8, "O_O_bonds": 0}, "structure_from_the_learned_potentials": {"cell_angstrom": [10.5, 10.5, 29.0], "elements": "Si Si O O O O O Si O O Si O O O Si O O O Si O O Si Si O O O O Si O O O O Si O Si O Si O Si O O O O O Si O Si Si Si O O Si Si O O O O O O Si O O O O O Si O Si Si O Si O O O O Hf O Hf Hf Hf O O O O O O Hf Hf Hf O O O Hf Hf Hf O O O O O Hf O O O O Hf Hf O O Hf O Hf O O O Hf Hf O O O Hf Hf O O Hf O Hf Hf O Hf O Hf O O O O O O O O O O O O O O O Ca O O O Ca Ca P O Ca O Ca O Ca O O P", "tags": "0001110101000000110010010001101100011110110111111000000001011011000101102221221221121121121221121121222211112222121212121211112221221111111122221111111111111111111", "positions_angstrom": [[7.484, 8.54, 6.144], [7.099, 0.85, 6.132], [1.597, 6.34, 5.801], [5.488, 0.163, 11.952], [5.085, 4.672, 12.082], [9.098, 0.628, 14.848], [4.735, 9.194, 8.81], [0.377, 9.226, 12.952], [6.748, 2.186, 5.266], [9.738, 2.13, 11.171], [2.865, 2.581, 6.269], [6.34, 3.605, 7.376], [8.898, 7.745, 6.19], [1.711, 3.65, 5.832], [1.023, 4.974, 6.443], [5.766, 0.5, 7.032], [3.382, 6.944, 11.862], [8.033, 5.99, 16.265], [5.43, 6.338, 5.907], [4.28, 2.982, 5.628], [6.096, 2.53, 10.896], [6.027, 9.98, 8.282], [9.657, 0.68, 7.962], [10.138, 4.532, 9.894], [5.428, 6.012, 7.522], [2.886, 7.628, 7.758], [1.308, 4.886, 8.045], [2.126, 7.564, 11.146], [1.467, 6.285, 10.308], [9.919, 5.189, 6.251], [6.453, 0.406, 9.52], [0.374, 2.542, 15.522], [6.574, 5.019, 8.159], [10.076, 2.051, 8.757], [5.82, 3.424, 5.835], [1.672, 2.823, 10.213], [5.461, 1.071, 10.629], [0.921, 7.949, 12.146], [2.064, 9.003, 15.263], [6.456, 7.503, 5.478], [3.92, 1.295, 10.077], [8.064, 0.204, 11.736], [7.07, 8.876, 7.692], [3.381, 9.326, 16.102], [5.459, 4.0, 10.718], [6.442, 4.856, 9.746], [8.42, 9.657, 14.686], [6.822, 9.71, 12.202], [9.423, 0.469, 10.941], [3.097, 2.569, 7.868], [2.08, 8.963, 5.672], [1.762, 10.338, 6.502], [2.645, 7.499, 6.154], [8.332, 1.097, 7.152], [2.472, 10.2, 7.946], [7.482, 9.965, 5.332], [10.321, 6.966, 8.202], [2.452, 8.759, 10.111], [4.007, 6.961, 5.464], [0.505, 5.75, 9.145], [9.561, 8.835, 13.812], [2.395, 1.121, 5.748], [9.428, 10.363, 9.395], [3.98, 3.876, 9.955], [0.201, 0.15, 6.832], [9.241, 6.435, 7.08], [7.943, 5.784, 7.772], [0.036, 2.945, 9.979], [3.154, 8.936, 8.68], [0.122, 10.347, 11.816], [3.131, 2.581, 9.464], [5.884, 4.93, 5.18], [5.614, 4.189, 21.804], [5.616, 7.69, 21.797], [8.141, 0.696, 21.998], [2.814, 5.898, 18.564], [8.139, 7.694, 21.995], [4.357, 0.689, 23.381], [5.586, 0.815, 19.674], [9.607, 4.192, 23.393], [2.887, 7.686, 21.988], [4.417, 6.724, 14.689], [4.319, 5.887, 19.912], [0.367, 0.702, 21.8], [9.521, 5.92, 19.948], [9.47, 4.409, 17.898], [4.359, 4.188, 23.387], [8.134, 5.897, 18.372], [0.106, 0.794, 16.3], [5.647, 2.442, 23.761], [6.737, 0.549, 18.083], [0.363, 4.19, 21.81], [9.607, 7.693, 23.382], [0.095, 7.701, 19.65], [0.082, 4.18, 19.646], [3.208, 2.435, 23.816], [4.301, 2.444, 20.066], [9.545, 2.436, 19.733], [0.399, 9.444, 23.744], [0.941, 9.428, 16.375], [1.776, 9.44, 22.277], [0.365, 7.688, 21.8], [2.891, 0.693, 21.991], [3.208, 9.438, 23.802], [9.503, 5.024, 14.418], [0.057, 0.739, 19.661], [5.477, 4.16, 19.651], [6.68, 7.656, 18.061], [8.458, 5.948, 23.815], [9.611, 0.694, 23.385], [5.618, 0.7, 21.802], [1.772, 2.44, 22.29], [7.142, 6.022, 14.05], [5.647, 9.441, 23.749], [6.775, 2.444, 20.111], [7.023, 5.942, 22.287], [2.566, 9.399, 18.079], [8.139, 4.193, 22.007], [6.735, 4.404, 18.153], [3.209, 5.942, 23.813], [5.53, 7.555, 19.712], [7.026, 9.444, 22.285], [1.545, 5.904, 20.169], [9.219, 7.697, 18.176], [7.995, 9.408, 18.248], [9.387, 9.554, 19.83], [4.356, 7.687, 23.377], [1.771, 5.937, 22.289], [8.46, 9.443, 23.813], [2.874, 2.432, 18.693], [0.398, 5.944, 23.761], [7.023, 2.444, 22.292], [3.928, 8.028, 18.612], [9.344, 0.58, 17.78], [6.53, 9.408, 20.085], [3.999, 4.063, 18.194], [6.842, 5.98, 20.151], [1.487, 7.531, 18.195], [1.51, 9.512, 19.974], [2.826, 5.877, 16.468], [8.46, 2.442, 23.821], [5.647, 5.941, 23.753], [0.399, 2.439, 23.764], [2.888, 4.189, 22.004], [7.016, 9.588, 13.842], [1.547, 9.833, 13.938], [2.452, 5.103, 14.166], [9.24, 2.733, 13.921], [1.553, 2.406, 20.19], [1.555, 4.145, 18.223], [7.591, 3.698, 15.138], [2.842, 4.799, 11.992], [0.553, 4.676, 16.134], [8.043, 5.16, 14.941], [3.846, 0.463, 18.598], [6.309, 7.506, 15.805], [1.986, 7.448, 14.768], [5.583, 6.754, 12.584], [1.403, 0.98, 17.973], [7.973, 2.558, 17.969], [6.714, 8.31, 11.533], [8.014, 9.094, 16.131], [3.012, 6.25, 14.996]]}, "structure_after_r2SCAN": {"cell_angstrom": [10.5, 10.5, 29.0], "elements": "Si Si O O O O O Si O O Si O O O Si O O O Si O O Si Si O O O O Si O O O O Si O Si O Si O Si O O O O O Si O Si Si Si O O Si Si O O O O O O Si O O O O O Si O Si Si O Si O O O O Hf O Hf Hf Hf O O O O O O Hf Hf Hf O O O Hf Hf Hf O O O O O Hf O O O O Hf Hf O O Hf O Hf O O O Hf Hf O O O Hf Hf O O Hf O Hf Hf O Hf O Hf O O O O O O O O O O O O O O O Ca O O O Ca Ca P O Ca O Ca O Ca O O P", "tags": "0001110101000000110010010001101100011110110111111000000001011011000101102221221221121121121221121121222211112222121212121211112221221111111122221111111111111111111", "positions_angstrom": [[7.484, 8.54, 6.144], [7.099, 0.85, 6.132], [1.597, 6.34, 5.801], [5.572, 0.251, 11.99], [5.165, 4.657, 12.112], [9.252, 0.739, 14.88], [4.735, 9.194, 8.81], [0.507, 9.261, 12.96], [6.748, 2.186, 5.266], [9.807, 2.122, 11.173], [2.865, 2.581, 6.269], [6.34, 3.605, 7.376], [8.898, 7.745, 6.19], [1.711, 3.65, 5.832], [1.023, 4.974, 6.443], [5.766, 0.5, 7.032], [3.454, 6.909, 11.809], [8.124, 6.121, 16.291], [5.43, 6.338, 5.907], [4.28, 2.982, 5.628], [6.161, 2.558, 10.82], [6.027, 9.98, 8.282], [9.657, 0.68, 7.962], [10.151, 4.524, 9.888], [5.428, 6.012, 7.522], [2.886, 7.628, 7.758], [1.308, 4.886, 8.045], [2.173, 7.544, 11.149], [1.472, 6.294, 10.304], [9.919, 5.189, 6.251], [6.475, 0.393, 9.516], [0.479, 2.684, 15.555], [6.574, 5.019, 8.159], [10.076, 2.051, 8.757], [5.82, 3.424, 5.835], [1.7, 2.817, 10.182], [5.513, 1.094, 10.629], [1.01, 7.942, 12.188], [2.194, 9.115, 15.269], [6.456, 7.503, 5.478], [3.97, 1.313, 10.076], [8.14, 0.229, 11.722], [7.07, 8.876, 7.692], [3.515, 9.444, 16.101], [5.496, 4.018, 10.722], [6.453, 4.9, 9.745], [8.572, 9.772, 14.728], [6.898, 9.782, 12.257], [9.505, 0.464, 10.944], [3.097, 2.569, 7.868], [2.08, 8.963, 5.672], [1.762, 10.338, 6.502], [2.645, 7.499, 6.154], [8.332, 1.097, 7.152], [2.472, 10.2, 7.946], [7.482, 9.965, 5.332], [10.321, 6.966, 8.202], [2.472, 8.75, 10.114], [4.007, 6.961, 5.464], [0.511, 5.752, 9.154], [9.691, 8.932, 13.842], [2.395, 1.121, 5.748], [9.473, 10.352, 9.387], [4.01, 3.894, 9.971], [0.201, 0.15, 6.832], [9.241, 6.435, 7.08], [7.943, 5.784, 7.772], [0.065, 2.942, 9.974], [3.154, 8.936, 8.68], [0.223, 10.335, 11.778], [3.168, 2.595, 9.469], [5.884, 4.93, 5.18], [5.807, 4.314, 21.847], [5.81, 7.814, 21.841], [8.335, 0.821, 22.041], [2.999, 6.024, 18.62], [8.332, 7.819, 22.038], [4.551, 0.814, 23.424], [5.764, 0.932, 19.723], [9.801, 4.317, 23.436], [3.081, 7.811, 22.032], [4.55, 6.846, 14.673], [4.5, 6.025, 19.954], [0.56, 0.827, 21.843], [9.696, 6.044, 19.985], [9.643, 4.539, 17.936], [4.552, 4.312, 23.43], [8.302, 6.024, 18.413], [0.265, 0.941, 16.364], [5.841, 2.566, 23.804], [6.914, 0.667, 18.134], [0.556, 4.314, 21.853], [9.801, 7.817, 23.425], [0.274, 7.823, 19.689], [0.27, 4.314, 19.694], [3.401, 2.56, 23.859], [4.485, 2.565, 20.1], [9.748, 2.56, 19.788], [0.592, 9.569, 23.787], [1.053, 9.568, 16.336], [1.969, 9.565, 22.32], [0.559, 7.813, 21.843], [3.085, 0.817, 22.034], [3.402, 9.562, 23.845], [9.643, 5.166, 14.477], [0.255, 0.857, 19.716], [5.652, 4.286, 19.701], [6.853, 7.78, 18.097], [8.651, 6.072, 23.858], [9.804, 0.818, 23.428], [5.812, 0.824, 21.845], [1.965, 2.564, 22.333], [7.335, 6.267, 14.038], [5.84, 9.565, 23.792], [6.955, 2.561, 20.152], [7.217, 6.067, 22.33], [2.758, 9.521, 18.115], [8.332, 4.318, 22.05], [6.92, 4.514, 18.213], [3.402, 6.067, 23.856], [5.715, 7.682, 19.761], [7.22, 9.569, 22.328], [1.726, 6.034, 20.204], [9.4, 7.82, 18.212], [8.174, 9.525, 18.315], [9.578, 9.674, 19.88], [4.55, 7.812, 23.42], [1.964, 6.062, 22.332], [8.654, 9.568, 23.856], [3.064, 2.551, 18.73], [0.591, 6.069, 23.804], [7.217, 2.568, 22.335], [4.118, 8.175, 18.654], [9.52, 0.701, 17.841], [6.732, 9.528, 20.125], [4.174, 4.196, 18.251], [7.026, 6.118, 20.186], [1.666, 7.665, 18.219], [1.703, 9.648, 19.994], [3.045, 6.004, 16.519], [8.653, 2.567, 23.864], [5.84, 6.066, 23.796], [0.593, 2.564, 23.807], [3.081, 4.313, 22.047], [7.158, 9.714, 13.885], [1.722, 9.874, 13.881], [2.597, 5.201, 14.242], [9.305, 2.865, 14.019], [1.75, 2.524, 20.222], [1.732, 4.281, 18.259], [7.636, 3.91, 15.046], [2.93, 4.789, 12.106], [0.701, 4.807, 16.204], [8.17, 5.347, 14.94], [4.03, 0.58, 18.642], [6.44, 7.673, 15.848], [2.116, 7.537, 14.83], [5.676, 6.774, 12.601], [1.592, 1.104, 17.983], [8.158, 2.662, 18.107], [6.729, 8.389, 11.588], [8.163, 9.217, 16.172], [3.162, 6.365, 15.046]]}, "run_times": ["melt and quench of 2 cells with the learned potential PET-MAD, 64 runs (163 atoms): 2,156 to 5,299 s each on 4 vCPUs (AMD EPYC, Intel Xeon).", "r²SCAN relaxation, 128 runs (163 atoms): 114 to 1,486 s each on 16 vCPUs (AMD EPYC, Intel Xeon).", "HSE06 single point, 4 runs (163 atoms): 415 to 686 s each on 16 vCPUs (AMD EPYC, Intel Xeon)."]}